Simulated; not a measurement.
{"formula": "Sr2Pt4GaSn3", "space_group": "P-4m2", "property": "Bader charges", "method": {"name": "r²SCAN, with Bader's analysis of the density", "program": "our DFT code", "known_error": "In our tests on over 100 crystals, our DFT code's and VASP's mean charges of an element differed by 0.01 e in the median, and by about 0.3 e at most, in perchlorates, where our DFT code's match a calculation with all the electrons."}, "notes": ["Sites are numbered by element in the order of the structure's list, and are given only where an element's atoms differ by 0.05 e or more.", "A Bader charge is not an oxidation state: in a salt it's usually smaller, and in an alloy it also counts how the atoms share the space.", "Our own script averages the atoms' charges, and gives any maximum of the density on a bond between two like atoms of a non-metal or metalloid to those atoms.", "Electrons between the atoms, as in an electride, count as an atom's unless the density has a maximum there.", "The values leave out spin–orbit coupling."], "structure": {"cell": {"a": 4.583, "c": 10.668}, "sites": [["Sr", "2g", 0, 0.5, 0.2507], ["Pt", "1a", 0, 0, 0], ["Pt", "1b", 0.5, 0.5, 0], ["Pt", "2g", 0, 0.5, 0.6228], ["Ga", "1c", 0.5, 0.5, 0.5], ["Sn", "1d", 0, 0, 0.5], ["Sn", "2g", 0, 0.5, 0.8717]], "relaxed_in": "r²SCAN", "starting_structure": "a calculated one from the Alexandria database"}, "values": {"mean_charges_e": {"Sr": 1.45, "Pt": -1.25, "Ga": 0.44, "Sn": 0.55}, "charges_of_unlike_sites_e": {"Pt1": -1.04, "Pt2": -1.05, "Pt3": -1.45}, "mean_basin_volumes_Å3": {"Sr": 18.9, "Pt": 26.9, "Ga": 16.6, "Sn": 20.7}}, "ground_state": {"method": "r²SCAN", "program": "our DFT code", "energy_above_hull_meV_per_atom": 26, "magnetic_order": "none"}, "run_times": {"this_property": ["Our DFT code, r²SCAN single point with Bader charges (10 atoms, 384 k-points): 29 s on 4 vCPUs (AMD EPYC)."]}}